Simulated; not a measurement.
{"formula": "Sr2PtGe3", "space_group": "Pmm2", "property": "Bader charges", "method": {"name": "r²SCAN, with Bader's analysis of the density", "program": "our DFT code", "known_error": "In our tests on over 100 crystals, our DFT code's and VASP's mean charges of an element differed by 0.01 e in the median, and by about 0.3 e at most, in perchlorates, where our DFT code's match a calculation with all the electrons."}, "notes": ["Sites are numbered by element in the order of the structure's list, and are given only where an element's atoms differ by 0.05 e or more.", "A Bader charge is not an oxidation state: in a salt it's usually smaller, and in an alloy it also counts how the atoms share the space.", "Our own script averages the atoms' charges, and gives any maximum of the density on a bond between two like atoms of a non-metal or metalloid to those atoms.", "Electrons between the atoms, as in an electride, count as an atom's unless the density has a maximum there.", "The values leave out spin–orbit coupling."], "values": {"mean_charges_e": {"Sr": 1.42, "Pt": -1.32, "Ge": -0.51}, "charges_of_unlike_sites_e": {"Ge1": -0.53, "Ge2": -0.29, "Ge3": -0.7}, "mean_basin_volumes_Å3": {"Sr": 19.7, "Pt": 30.3, "Ge": 26.3}}, "structure": {"cell": {"a": 4.249, "b": 4.664, "c": 7.493}, "sites": [["Sr", "1a", 0, 0, 0], ["Sr", "1c", 0.5, 0, 0.4887], ["Pt", "1b", 0, 0.5, 0.3237], ["Ge", "1b", 0, 0.5, 0.6496], ["Ge", "1d", 0.5, 0.5, 0.1691], ["Ge", "1d", 0.5, 0.5, 0.8358]], "relaxed_in": "r²SCAN", "starting_structure": "a calculated one, made by putting other elements into a structure from the Materials Project or the Crystallography Open Database and relaxing it with the learned potential PET-OMat"}, "ground_state": {"method": "r²SCAN", "program": "our DFT code", "energy_above_hull_meV_per_atom": 30, "magnetic_order": "none"}, "notes_on_the_results": {"notes": ["The remaining notes are on the crystal's structure and ground state.", "The crystal lies 30 meV per atom above another structure of this formula, one from Alexandria in space group Fmmm."]}, "run_times": {"this_property": ["Our DFT code, r²SCAN single point with Bader charges (6 atoms, 630 k-points): 30 s on 4 vCPUs (AMD EPYC)."]}}